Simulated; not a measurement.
{"property": "hyperfine couplings of a paramagnetic defect, as ESR and ENDOR would see them", "host": "wurtzite GaN", "formula": "GaN", "defect": "Mg on a site of Ga next to a vacancy of N", "symbol": "Mg_Ga–v_N", "charge": 1, "spin_S": "1/2", "method": "Every coupling is calculated by DFT, and not measured, in the plane-wave PAW program VASP 6.6.1 (a patched build), with the tensors as in Szász, Hornos, Marsman and Gali (Phys. Rev. B 88, 075202). Each is under its method's name: the screened hybrid HSE06; DD-PBE0, an unscreened hybrid with a share of 1/ε∞ = 0.184 of exact exchange (with ε∞ from r²SCAN in our DFT code); the meta-GGA r²SCAN; or the GGA PBEsol. With less exact exchange a trapped carrier tends to spread further. The cell has 156 sites, on r²SCAN's lattice from our DFT code, with the Γ point alone, a cutoff of 405 eV and the PAW files Ga_d_GW, Mg_pv and N. The starting structure and the spin came from an earlier search over sites, shapes and spins, in r²SCAN and HSE06 in our DFT code. HSE06 relaxed it at that spin, aiming at forces under 0.05 eV/Å. Each method was then made self-consistent at that one structure and spin, from HSE06's orbitals. To show the one k-point's error, which is probably smaller in the hybrids, PBEsol was also run on a 2×2×2 Monkhorst–Pack mesh. The contact term includes VASP's perturbative term for the core's polarisation at N, which VASP finds with a GGA's potential in every method. It leaves out the frozen core's polarisation at Ga and Mg. The calculation is scalar-relativistic, with no spin–orbit coupling, and so has no g shift and no orbital term. It has no vibrations either. Nuclear spins, moments and abundances are from EasySpin's table, after Stone (IAEA INDC(NDS)-0658 and 0650).", "lab_check": "For nuclei other than transition-metal guests' own, the method passed its check against 73 measured couplings of 45 centres: HSE06's median error in a coupling's size was 7%, with 65 within 30%. DD-PBE0's was 7%, r²SCAN's 10% and PBEsol's 19%. HSE06's median error in 16 measured quadrupole couplings' sizes was 8%, and 58 of 71 centres had the point group of their source's model. Signs weren't checked, and many of the measured values were read from abstracts or from others' tables. Another 8 measured centres have no finished calculation.", "known_error": "In tests in HSE06 on a few centres, the largest coupling of the atom with the most spin changed by up to 7% in a cell twice as large (5 centres, in SiC, AlN, Si₃N₄ and HfO₂), by up to 3% with a higher cutoff and finer grids (9 centres), and by under 1% when relaxed further (10). In the first two of those tests, weaker couplings changed by up to 11% and 6%. All of those were at the Γ point. For five more centres in smaller cells of InGaZnO₄, In₂O₃ and ZnO, three of them at a mean-value point, the higher cutoff and finer grids changed none by over 4%. In narrower gaps the spin reaches further, and the errors are larger: for Se⁺ in Si, in PBEsol, 512 sites on a mesh changed the nearest Si's coupling by about 20%, and a weaker one by over a factor of two. Each PAW file was tested on a few small radicals or free ions, against all-electron X2C in PySCF in the same functional, with the coupling's operator by our own code. Each isotope below has VASP's error in a for the worst test with s-like spin, and for the worst with pure p or d spin, whose a comes from polarisation alone, where there was such a test. Those errors are percentages of the all-electron HSE06 value, and a positive one lies on the side away from zero. With p or d spin, much of r²SCAN's and PBEsol's difference from HSE06 in a is this error in the core's treatment, so b and the atoms' spins compare the functionals more fairly. The field gradients weren't tested in that way. Quadrupole couplings of B, Zn, Ga, Ge and In may be somewhat off. Searching 61 defects again, with three times the random moves, found a lower state at 7 of their 183 stable charges (4%).", "definitions": "Couplings are for H = S·A·I, with the state's whole spin S, and include the sign of the isotope's magnetic moment. The isotropic part a is the contact term. The axial part b is half of the dipolar principal value of largest size, so an axial tensor has a + 2b along its axis and a − b across it. At g = 2, 28.0 MHz splits a line by 1 mT. Vzz is the electric field gradient's principal value of largest size, and η is |Vxx − Vyy|/|Vzz|. In the methods other than HSE06, b and Vzz are from the principal values whose axes lie nearest to HSE06's. An atom's spin is the net spin, in electrons, of all the space that is nearer to it than to any other atom, so a vacancy's is shared among its neighbours. The parts by angular momentum are those within its PAW sphere, which misses much of a diffuse orbital and can take in some of a neighbour's. Places are in Å from the defect's middle. They and the axes are in the Cartesian frame of the primitive cell below. A small v is a vacancy.", "notes": ["In the search this charge was never the lowest, at any Fermi level in the gap, so it would be seen only out of equilibrium, as after light or irradiation."], "structure_in_HSE06": {"in_words": "One Mg lies on a 4-fold site of Ga, with 3 N at 1.99 to 2.01 Å. A 4-fold site of N is empty, 2.06 Å from the Mg.", "atoms_as_element_x_y_z_spin": ["Mg 0.00 -0.98 0.33 0.12", "N 1.67 -1.81 -0.36 0.01", "N -1.67 -1.81 -0.36 0.01", "N 0.00 -0.85 2.33 0.01", "Ga 1.75 1.99 0.37 0.18", "Ga -1.75 1.99 0.37 0.18", "Ga 0.00 0.98 -2.55 0.14"]}, "spin_on_all_atoms_by_element": {"HSE06": {"Ga": 0.55, "Mg": 0.12, "N": 0.33}, "DD-PBE0": {"Ga": 0.54, "Mg": 0.12, "N": 0.34}, "r²SCAN": {"Ga": 0.53, "Mg": 0.11, "N": 0.36}, "PBEsol": {"Ga": 0.53, "Mg": 0.11, "N": 0.36}, "PBEsol on the mesh": {"Ga": 0.51, "Mg": 0.11, "N": 0.39}}, "isotopes": {"²⁵Mg": {"I": "5/2", "γ/2π_MHz/T": -2.608, "Q_barn": 0.199, "natural_abundance_percent": 10.0, "tests_on_radicals": {"with s-like spin": {"all_electron_a_in_HSE06_MHz": -177, "VASP's_error_percent": {"HSE06": 0, "r²SCAN": -6, "PBEsol": 0}}, "VASP's_error_in_b_in_HSE06_percent": 1}}, "⁶⁹Ga": {"I": "3/2", "γ/2π_MHz/T": 10.248, "Q_barn": 0.171, "natural_abundance_percent": 60.108, "tests_on_radicals": {"with s-like spin": {"all_electron_a_in_HSE06_MHz": 1783, "VASP's_error_percent": {"HSE06": -1, "r²SCAN": -3, "PBEsol": 0}}, "with pure p spin": {"all_electron_a_in_HSE06_MHz": -310, "VASP's_error_percent": {"HSE06": 22, "r²SCAN": 31, "PBEsol": 5}}, "VASP's_error_in_b_in_HSE06_percent": -2}}, "¹⁴N": {"I": "1", "γ/2π_MHz/T": 3.078, "Q_barn": 0.02044, "natural_abundance_percent": 99.632, "tests_on_radicals": {"with s-like spin": {"all_electron_a_in_HSE06_MHz": 127, "VASP's_error_percent": {"HSE06": 2, "r²SCAN": 13, "PBEsol": 5}}, "with pure p spin": {"all_electron_a_in_HSE06_MHz": 26.2, "VASP's_error_percent": {"HSE06": 6, "r²SCAN": 67, "PBEsol": 22}}, "VASP's_error_in_b_in_HSE06_percent": 3}}}, "about_the_shells": "No symmetry was imposed on the runs. The approximate point group has those of the crystal's operations that keep the nearby atoms within 0.07 Å (0.2 Å in a flexible network, if its bonds match), and the main spins and their couplings within 15%, in HSE06 or on a mesh if one was run. Spins and tensors are averaged over it, since the supercell and its k-point often have less symmetry than the defect. Where they split like nuclei by more than that, the group found is too low. A shell is the nuclei of one element that lie about as far from the defect's middle and whose principal values match within about 5% of the largest, by symmetry or by chance. Its values are their mean, and its place, neighbours and axis are those of one of them. Only the defect's own atoms, those with the most spin and the most strongly coupled are given, and none that lies nearly as close to the defect's image in the next cell. The values are for one frozen structure, whose spin can be gathered on fewer atoms than ESR finds. A real centre that hops or tunnels between like distortions shows their average, and one on another of the host's sites may differ.", "approximate_point_group": "Cs", "shells": [{"nucleus": "²⁵Mg", "count": 1, "role": "the defect's own", "place_Å": "0.00 -0.98 0.33", "from_the_nearest_atom_with_the_most_spin_Å": 3.44, "neighbours": "3 N at 1.99 to 2.01 Å", "spin_on_each_atom": {"HSE06": 0.12, "DD-PBE0": 0.118, "r²SCAN": 0.108, "PBEsol": 0.108, "PBEsol on the mesh": 0.106}, "spin_in_its_sphere_in_HSE06": {"s": 0.002, "p": 0.007, "d": 0.002}, "isotropic_a_MHz": {"HSE06": -4.69, "DD-PBE0": -4.57, "r²SCAN": -3.44, "PBEsol": -5.12, "PBEsol on the mesh": -4.05}, "axial_b_MHz": {"HSE06": -1.39, "DD-PBE0": -1.38, "r²SCAN": -1.35, "PBEsol": -1.26, "PBEsol on the mesh": -1.29}, "principal_values_in_HSE06_MHz": [-7.47, -3.31, -3.29], "axis_of_b_in_HSE06": "0.00 0.96 -0.30", "quadrupole_coupling_eQVzz/h_MHz": {"HSE06": 26.4, "DD-PBE0": 26.2, "r²SCAN": 26.2, "PBEsol": 25.3, "PBEsol on the mesh": 24.9}, "η_in_HSE06": 0.09}, {"nucleus": "⁶⁹Ga", "count": 2, "role": "the one with the most spin in HSE06", "place_Å": "1.75 1.99 0.37", "neighbours": "3 N at 1.89 to 1.90 Å", "spin_on_each_atom": {"HSE06": 0.181, "DD-PBE0": 0.177, "r²SCAN": 0.173, "PBEsol": 0.164, "PBEsol on the mesh": 0.167}, "spin_in_its_sphere_in_HSE06": {"s": 0.006, "p": 0.046, "d": 0.008}, "isotropic_a_MHz": {"HSE06": 92.5, "DD-PBE0": 93.8, "r²SCAN": 104, "PBEsol": 122, "PBEsol on the mesh": 106}, "axial_b_MHz": {"HSE06": 32.0, "DD-PBE0": 31.9, "r²SCAN": 32.6, "PBEsol": 30.4, "PBEsol on the mesh": 32.1}, "principal_values_in_HSE06_MHz": [156, 60.6, 60.4], "axis_of_b_in_HSE06": "0.83 0.46 0.32", "quadrupole_coupling_eQVzz/h_MHz": {"HSE06": 79.5, "DD-PBE0": 78.9, "r²SCAN": 76.0, "PBEsol": 76.0, "PBEsol on the mesh": 74.4}, "η_in_HSE06": 0.03}, {"nucleus": "⁶⁹Ga", "count": 1, "place_Å": "0.00 0.98 -2.55", "from_the_nearest_atom_with_the_most_spin_Å": 3.55, "neighbours": "3 N at 1.89 Å", "spin_on_each_atom": {"HSE06": 0.138, "DD-PBE0": 0.135, "r²SCAN": 0.13, "PBEsol": 0.128, "PBEsol on the mesh": 0.13}, "spin_in_its_sphere_in_HSE06": {"s": 0.001, "p": 0.031, "d": 0.007}, "isotropic_a_MHz": {"PBEsol": 22.8, "PBEsol on the mesh": 17.8}, "axial_b_MHz": {"HSE06": 22.8, "DD-PBE0": 22.9, "r²SCAN": 23.2, "PBEsol": 22.6, "PBEsol on the mesh": 23.7}, "principal_values_in_HSE06_MHz": [39.8, -28.7, -28.6], "axis_of_b_in_HSE06": "0.00 0.00 1.00", "quadrupole_coupling_eQVzz/h_MHz": {"HSE06": 89.4, "DD-PBE0": 88.7, "r²SCAN": 86.3, "PBEsol": 85.4, "PBEsol on the mesh": 84.4}, "η_in_HSE06": 0.02}, {"nucleus": "⁶⁹Ga", "count": 2, "caution": "Some of these results are doubtful; see the notes after them.", "place_Å": "-3.21 4.68 0.31", "from_the_nearest_atom_with_the_most_spin_Å": 3.06, "neighbours": "4 N at 1.93 to 1.98 Å", "spin_on_each_atom": {"HSE06": 0.004, "DD-PBE0": 0.004, "r²SCAN": 0.004, "PBEsol": 0.005, "PBEsol on the mesh": 0.004}, "spin_in_its_sphere_in_HSE06": {"s": 0.002, "p": 0.002, "d": 0.001}, "isotropic_a_MHz": {"HSE06": 24.8, "DD-PBE0": 26.4, "r²SCAN": 27.6, "PBEsol": 32.8, "PBEsol on the mesh": 12.5}, "axial_b_MHz": {"HSE06": 1.67, "DD-PBE0": 1.72, "r²SCAN": 1.85, "PBEsol": 1.74, "PBEsol on the mesh": 1.93}, "principal_values_in_HSE06_MHz": [28.1, 23.3, 23.0], "axis_of_b_in_HSE06": "0.88 -0.34 -0.34", "quadrupole_coupling_eQVzz/h_MHz": {"HSE06": 12.0, "DD-PBE0": 12.0, "r²SCAN": 11.7, "PBEsol": 11.8, "PBEsol on the mesh": 11.4}, "η_in_HSE06": 0.5, "notes_on_the_results": {"caution": ["Between the one k-point and the mesh, PBEsol differs by over a third in this shell's largest hyperfine coupling, so every method is rough there."]}}, {"nucleus": "⁶⁹Ga", "count": 1, "caution": "Some of these results are doubtful; see the notes after them.", "place_Å": "0.00 -0.88 -4.90", "from_the_nearest_atom_with_the_most_spin_Å": 6.25, "neighbours": "4 N at 1.93 to 2.00 Å", "spin_on_each_atom": {"HSE06": 0.004, "DD-PBE0": 0.004, "r²SCAN": 0.004, "PBEsol": 0.004, "PBEsol on the mesh": 0.003}, "spin_in_its_sphere_in_HSE06": {"s": 0.001, "p": 0.002, "d": 0.001}, "isotropic_a_MHz": {"HSE06": 24.2, "DD-PBE0": 26.0, "r²SCAN": 28.0, "PBEsol": 33.7, "PBEsol on the mesh": 8.79}, "axial_b_MHz": {"HSE06": 1.36, "DD-PBE0": 1.4, "r²SCAN": 1.52, "PBEsol": 1.44, "PBEsol on the mesh": 1.58}, "principal_values_in_HSE06_MHz": [26.9, 23.0, 22.8], "axis_of_b_in_HSE06": "0.00 -0.19 0.98", "quadrupole_coupling_eQVzz/h_MHz": {"HSE06": 14.9, "DD-PBE0": 14.9, "r²SCAN": 14.8, "PBEsol": 14.6, "PBEsol on the mesh": 14.3}, "η_in_HSE06": 0.45, "notes_on_the_results": {"caution": ["Between the one k-point and the mesh, PBEsol differs by over a third in this shell's largest hyperfine coupling, so every method is rough there."]}}, {"nucleus": "⁶⁹Ga", "count": 2, "caution": "Some of these results are doubtful; see the notes after them.", "place_Å": "-4.80 1.90 0.31", "from_the_nearest_atom_with_the_most_spin_Å": 3.06, "neighbours": "4 N at 1.93 to 1.98 Å", "spin_on_each_atom": {"HSE06": 0.004, "DD-PBE0": 0.004, "r²SCAN": 0.004, "PBEsol": 0.005, "PBEsol on the mesh": 0.004}, "spin_in_its_sphere_in_HSE06": {"s": 0.001, "p": 0.002, "d": 0.001}, "isotropic_a_MHz": {"HSE06": 21.2, "DD-PBE0": 22.7, "r²SCAN": 24.0, "PBEsol": 28.9, "PBEsol on the mesh": 13.4}, "axial_b_MHz": {"HSE06": 1.75, "DD-PBE0": 1.82, "r²SCAN": 1.96, "PBEsol": 1.94, "PBEsol on the mesh": 1.92}, "principal_values_in_HSE06_MHz": [24.7, 19.6, 19.3], "axis_of_b_in_HSE06": "0.74 -0.56 -0.38", "quadrupole_coupling_eQVzz/h_MHz": {"HSE06": 10.9, "DD-PBE0": 10.9, "r²SCAN": 10.7, "PBEsol": 10.8, "PBEsol on the mesh": 10.4}, "η_in_HSE06": 0.51, "notes_on_the_results": {"caution": ["Between the one k-point and the mesh, PBEsol differs by over a third in this shell's largest hyperfine coupling, so every method is rough there."]}}, {"nucleus": "⁶⁹Ga", "count": 2, "caution": "Some of these results are doubtful; see the notes after them.", "place_Å": "-1.61 1.91 -4.92", "from_the_nearest_atom_with_the_most_spin_Å": 5.29, "neighbours": "4 N at 1.93 to 2.00 Å", "spin_on_each_atom": {"HSE06": 0.003, "DD-PBE0": 0.003, "r²SCAN": 0.004, "PBEsol": 0.004, "PBEsol on the mesh": 0.003}, "spin_in_its_sphere_in_HSE06": {"s": 0.001, "p": 0.002, "d": 0.001}, "isotropic_a_MHz": {"HSE06": 16.3, "DD-PBE0": 17.6, "r²SCAN": 18.9, "PBEsol": 23.5, "PBEsol on the mesh": 8.07}, "axial_b_MHz": {"HSE06": 1.56, "DD-PBE0": 1.61, "r²SCAN": 1.74, "PBEsol": 1.68, "PBEsol on the mesh": 1.81}, "principal_values_in_HSE06_MHz": [19.4, 14.8, 14.6], "axis_of_b_in_HSE06": "-0.12 0.07 0.99", "quadrupole_coupling_eQVzz/h_MHz": {"HSE06": 16.7, "DD-PBE0": 16.6, "r²SCAN": 16.4, "PBEsol": 16.1, "PBEsol on the mesh": 15.8}, "η_in_HSE06": 0.39, "notes_on_the_results": {"caution": ["Between the one k-point and the mesh, PBEsol differs by over a third in this shell's largest hyperfine coupling, so every method is rough there."]}}, {"nucleus": "¹⁴N", "count": 2, "place_Å": "1.59 1.90 2.27", "from_the_nearest_atom_with_the_most_spin_Å": 1.9, "neighbours": "4 Ga at 1.90 to 1.97 Å", "spin_on_each_atom": {"HSE06": 0.03, "DD-PBE0": 0.031, "r²SCAN": 0.032, "PBEsol": 0.03, "PBEsol on the mesh": 0.031}, "spin_in_its_sphere_in_HSE06": {"s": 0.002, "p": 0.02}, "isotropic_a_MHz": {"PBEsol": 5.31, "PBEsol on the mesh": 2.99}, "core's_part_of_a_in_HSE06_MHz": -1.45, "axial_b_MHz": {"HSE06": 1.61, "DD-PBE0": 1.62, "r²SCAN": 1.74, "PBEsol": 1.49, "PBEsol on the mesh": 1.62}, "principal_values_in_HSE06_MHz": [8.63, 3.83, 3.78], "axis_of_b_in_HSE06": "0.49 0.30 0.82", "quadrupole_coupling_eQVzz/h_MHz": {"HSE06": 0.72, "DD-PBE0": 0.72, "r²SCAN": 0.73, "PBEsol": 0.68, "PBEsol on the mesh": 0.62}, "η_in_HSE06": 0.35}], "agreement_between_methods": {"about": "Each is against HSE06. The overlap is 1 − Σ|s − s′|/Σ(|s| + |s′|) over all atoms, and is 1 where their spins are the same. The counts and the mean are over the shells above that have a principal value of 5 MHz or more in HSE06, and the mean is of the changes' sizes, in the principal value whose axis lies nearest to that of HSE06's largest.", "DD-PBE0": {"overlap_of_the_atoms'_spins": 0.99, "shells_with_the_same_sign_of_a": "8 of 8", "same_strongest_shell": true, "mean_change_in_the_largest_principal_value_percent": 5}, "r²SCAN": {"overlap_of_the_atoms'_spins": 0.96, "shells_with_the_same_sign_of_a": "7 of 8", "same_strongest_shell": true, "mean_change_in_the_largest_principal_value_percent": 14}, "PBEsol": {"overlap_of_the_atoms'_spins": 0.94, "shells_with_the_same_sign_of_a": "7 of 8", "same_strongest_shell": true, "mean_change_in_the_largest_principal_value_percent": 29}}, "host_crystal": {"space_group": "P6_3mc", "primitive_cell_Å": ["3.1839 0.0000 0.0000", "-1.5920 2.7574 0.0000", "0.0000 0.0000 5.1846"], "supercell_matrix": [[3, -1, 1], [-2, -3, 2], [1, -2, -2]], "nearest_image_Å": 12.6}, "run_times": ["a rough start in PBEsol or PBEsol+U, an HSE06 relaxation, and the couplings in HSE06 and then in the three other methods, and in PBEsol on a mesh, in VASP (155 atoms): 6,335 s on 32 vCPUs (AMD EPYC)."]}